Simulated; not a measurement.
{"formula": "CuP3O8", "space_group": "C2/m", "property": "Seebeck coefficient against doping and temperature", "of": {"carriers": "holes"}, "method": {"name": "Boltzmann equation at a constant relaxation time, on r²SCAN's bands with spin–orbit coupling", "program": "The DFT code and BoltzTraP2 26.3.1", "known_error": "In our only tests with gaps over 1 eV in r²SCAN, on three oxides and TiCoSb, whose gaps reach 2.2 eV, it fell short of all 14 measured coefficients, typically by a third."}, "notes": ["BoltzTraP2 interpolated the bands from 174 k-points that symmetry leaves distinct, and misses further points near the edges by about 1 meV.", "Each mass is that of one parabolic band with as many holes and the same conductivity or Seebeck coefficient.", "The values without an axis are for grains of all orientations side by side. In so low a symmetry the axes are the conductivity's principal ones, which are found anew at each doping and temperature.", "While one sign of carrier conducts, the coefficient depends on how the relaxation time changes with energy, and not on its length. The second set of values has scattering in proportion to the density of states, which in doped crystals missed measurements by more, nearly always falling short, and sometimes had the wrong sign.", "Doping only moves the Fermi level in the static crystal's bands, which is crude at 10²¹ per cm³. Phonon drag and polarons are left out, and whether the crystal can be so doped or so heated isn't calculated.", "The remaining notes are on the crystal's structure and ground state.", "r²SCAN binds monovalent Cu in oxides too weakly against divalent Cu and the metal, by about 0.1 eV for each Cu atom in our test against measurement. So it makes Cu₂O unstable against CuO and Cu, though the real one is stable.", "r²SCAN puts Cu's and Ag's filled d levels too high, so such a compound's gap is typically 0.8 to 1.5 eV too narrow, and can close."], "caution": "Some of these results are doubtful; see the notes after them.", "structure": {"cell": {"a": 7.655, "b": 4.846, "c": 8.036, "beta": 100.86}, "sites": [["Cu", "2a", 0, 0, 0], ["P", "2c", 0, 0, 0.5], ["P", "4i", 0.3156, 0, 0.3164], ["O", "4i", 0.2056, 0, 0.4593], ["O", "4i", 0.2182, 0, 0.1395], ["O", "8j", 0.0597, 0.2438, 0.6523]], "relaxed_in": "r²SCAN", "starting_structure": "a calculated one from the Open Quantum Materials Database"}, "values": {"net_doping_per_cm3": [1e+18, 1e+19, 1e+20, 1e+21], "seebeck_coefficient_microvolt_per_K": {"300 K": [806, 607, 408, 206], "600 K": [827, 628, 430, 227], "900 K": [842, 644, 445, 243]}, "seebeck_coefficient_with_scattering_by_density_of_states_microvolt_per_K": {"300 K": [805, 606, 408, 207], "600 K": [827, 629, 430, 228], "900 K": [842, 643, 444, 243]}, "seebeck_coefficient_by_axis_microvolt_per_K": {"best conducting": {"300 K": [807, 609, 410, 206], "600 K": [823, 624, 425, 222], "900 K": [836, 638, 439, 237]}, "second": {"300 K": [783, 584, 385, 184], "600 K": [832, 634, 435, 237], "900 K": [860, 661, 463, 264]}, "third": {"300 K": [838, 640, 442, 242], "600 K": [849, 651, 452, 248], "900 K": [855, 657, 458, 256]}}, "conductivity_over_relaxation_time_1e18_per_ohm_m_s": {"300 K": [0.0012, 0.012, 0.12, 1.1], "600 K": [0.00068, 0.0067, 0.067, 0.63], "900 K": [0.00042, 0.0042, 0.042, 0.4]}, "conductivity_over_relaxation_time_by_axis_1e18_per_ohm_m_s": {"best conducting": {"300 K": [0.0028, 0.028, 0.28, 2.6], "600 K": [0.0015, 0.015, 0.15, 1.4], "900 K": [0.00093, 0.0093, 0.093, 0.87]}, "second": {"300 K": [0.00061, 0.006, 0.06, 0.53], "600 K": [0.00031, 0.0031, 0.031, 0.29], "900 K": [0.00021, 0.0021, 0.021, 0.2]}, "third": {"300 K": [0.00028, 0.0027, 0.027, 0.27], "600 K": [0.00019, 0.0019, 0.019, 0.19], "900 K": [0.00013, 0.0013, 0.013, 0.13]}}, "fermi_level_below_the_valence_band_top_eV": {"300 K": [-0.21, -0.15, -0.09, -0.02], "600 K": [-0.45, -0.33, -0.21, -0.09], "900 K": [-0.7, -0.52, -0.34, -0.16]}, "conductivity_mass_in_electron_masses": {"300 K": [23, 23, 23, 25], "600 K": [42, 42, 42, 45], "900 K": [66, 67, 67, 71]}, "seebeck_mass_in_electron_masses": {"300 K": [11, 11, 11, 10], "600 K": [6.6, 6.6, 6.6, 6.1], "900 K": [5.0, 5.0, 4.9, 4.6]}, "highest_power_factor_over_relaxation_time_1e10_W_per_m_K2_s": {"300 K": 4.8, "600 K": 3.2, "900 K": 2.4}, "doping_at_that_power_factor_per_cm3": {"300 K": 1e+21, "600 K": 1e+21, "900 K": 1e+21}, "seebeck_coefficient_at_that_power_factor_microvolt_per_K": {"300 K": 206, "600 K": 227, "900 K": 243}, "gap_of_these_bands_eV": 2.64}, "ground_state": {"method": "r²SCAN", "program": "dft", "energy_above_hull_meV_per_atom": 77, "magnetic_order": "none"}, "notes_on_the_results": {"notes": ["The holes are so heavy that they may hop rather than move in bands, which the calculation assumes.", "The bands have a gap of 2.64 eV, against a gap of 2.68 eV without spin–orbit coupling.", "Within 0.3 eV of their top, the valence bands have maxima at the zone-boundary point k = (0.5, 0.5, −0.5) (one valley) and at the zone-boundary point k = (0.5, 0.5, −0.5) (one valley, 0.16 eV lower). Here k is in the reciprocal axes of the conventional cell. Valleys with a barrier of under 15 meV between them count as one.", "The highest power factor is sought among the dopings of 10¹⁷ to 10²¹ per cm³ that give the coefficient the carriers' own sign, and leave the Fermi level within 0.5 eV of the gap. At 300, 600 and 900 K it is still rising at one of those limits.", "The remaining notes are on the crystal's structure and ground state.", "The crystal's relaxation moved far from the starting structure."]}, "run_times": {"this_property": ["r²SCAN+SOC single point with band energies, 3 runs (12 atoms, 64 k-points): from 5 s (bands at 48 k-points) to 20 s (bands at 78 k-points) on 16 vCPUs, summing to 39 s.", "BoltzTraP2, band interpolation and Boltzmann transport (12 atoms, 7 bands, 174 irreducible k-points): 6 s on 4 vCPUs (Intel Xeon).", "BoltzTraP2, band interpolation and search for valleys (12 atoms, 7 bands, 174 irreducible k-points): 3 s on 4 vCPUs (Intel Xeon).", "Together these used 11 vCPU-minutes."]}}